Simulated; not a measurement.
{"formula": "Li6MgH8", "space_group": "Fm-3m", "property": "spin–orbit splittings at the band edges", "method": {"name": "r²SCAN with spin–orbit coupling", "program": "dft", "known_error": "In our tests on 11 semiconductors with no atom heavier than tellurium, r²SCAN's split-off energies were typically 5% under the measured ones (in Carrier and Wei, arXiv:cond-mat/0403409), while its gaps are usually too narrow, and its spin splittings have had only one test against measurement (Sakano et al., arXiv:1205.3005)."}, "notes": ["The bands, and so the gap, were made self-consistent with spin–orbit coupling, with no atom moved.", "The crystal has an inversion, which with time reversal keeps every level twofold, so no band's spins are split.", "The remaining notes are on the crystal's structure and ground state.", "The gap in r²SCAN is typically 20 to 30% too narrow, by our tests."], "structure": {"cell": {"a": 8.149}, "sites": [["Li", "24d", 0, 0.25, 0.25], ["Mg", "4a", 0, 0, 0], ["H", "8c", 0.25, 0.25, 0.25], ["H", "24e", 0.2357, 0, 0]], "relaxed_in": "r²SCAN", "starting_structure": "a calculated one, made by putting other elements into a structure from the Materials Project or the Crystallography Open Database and relaxing it with the learned potential PET-OMat"}, "values": {"r²SCAN_gap_without_the_coupling_eV": 4.33, "r²SCAN_gap_with_the_coupling_eV": 4.33, "valence_top_at": "Γ", "conduction_bottom_at": "Γ", "valence_spin_splitting_meV": 0, "valence_spin_splitting_coefficient_α_eV_Å": 0, "conduction_split_off_energy_eV": 0.002, "conduction_spin_splitting_meV": 0, "conduction_spin_splitting_coefficient_α_eV_Å": 0}, "ground_state": {"method": "r²SCAN", "program": "dft", "energy_above_hull_meV_per_atom": 20, "magnetic_order": "none"}, "notes_on_the_results": {"notes": ["Without the coupling, the conduction edge at Γ is a threefold level. The coupling splits it by under 3.0 meV.", "Without the coupling, the valence edge isn't a threefold level that lies clear of the other bands, so it gets no split-off energy."]}, "run_times": {"this_property": ["r²SCAN+SOC single point with band energies (15 atoms, 4×4×4 k-mesh, with a search for the band edges over many further k-points): 8 s on 16 vCPUs (Intel Xeon)."]}}